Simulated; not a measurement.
{"material": "amorphous Si₀.₆Y₀.₄O₁.₈ on 3C-SiC", "family": "amorphous insulators on silicon, germanium and other cubic channels", "design": {"channel": "3C-SiC", "host": "Si", "guest": "Y", "share": 0.4, "nitrogen": 0}, "what": "one periodic stack of amorphous Si₀.₆Y₀.₄O₁.₈ and 3C-SiC(001), with two interfaces", "formula": "Y12C60O74Si88", "method": "A stack is periodic, with two abrupt interfaces on 3C-SiC(001), and has no native oxide, interlayer, hydrogen or fixed charge. Both of the channel's faces end in Si. The insulator has just enough extra anions to take the electrons of the faces' cut bonds. The insulator was melted and quenched between the faces by the learned potential PET-MAD, with every mass set to 25 u, under restraints that keep the channel whole, its back bonds free of anions, the anions apart and the film unpolarised. Then r²SCAN relaxed it for up to about eight steps at one k-point, with the channel's inner planes held, and lined up the two sides by the potentials at their atoms. The insulator's edges are medians over 6 cells of the glass alone, which PET-MAD quenched and r²SCAN relaxed. They are from PBE0 with 1/ε∞ of exact exchange, in one snapshot of PET-MAD's zero-point and 300 K vibrations. The channel's edges are HSE06's at r²SCAN's lattice, with the valence edge raised as spin–orbit coupling raises r²SCAN's. The code is our DFT code, but for the channel's lattice and spin–orbit shift and the glass's ε∞, which are VASP's.", "check_against_measurements": {"summary": "This method failed its check, against internal photoemission from one group on 12 channels and photoemission from seven groups on silicon. Between channels, a change in the insulator's conduction edge over the channel's valence edge was 0.68 eV off (root mean square), where 0.5 was allowed and predicting no change gives 0.70. A change of insulator was 0.69 eV off for electrons, against 0.64, and 0.87 for holes, against 0.92. Without silica, both were about twice as far off as predicting no change. Against internal photoemission, the conduction edges of insulators other than silica lay 0.5 eV too low on silicon, on average, and 0.5 eV too high on germanium. Barriers for holes were 0.7 eV too high on average, and Al₂O₃'s and HfO₂'s on silicon 0.9 to 2.3 eV too high. Nine of the alloy channels weren't compared, SiGe among them. The channel's gap, which the barrier for electrons subtracts, is unchecked, as are the density, the permittivity and the bonds.", "properties": {}}, "caveats": ["The potential feels no long-range field, and it sets where the ions near the interface end up, and so the interface's dipole. Melting eight pairs again in r²SCAN moved their mean barriers by up to 0.7 eV, and the standard errors leave that out.", "A stack has a gap if r²SCAN gives it over 0.3 eV at its one k-point. The others are averaged in, and the mean is unsound if they are the majority.", "By our own rule, a cell is partly crystallised if its cations' strongest Bragg peak is over half a perfect crystal's. Glassy ones have 0.15 to 0.4 of it, and some lie between.", "The hybrid's gaps of these glasses can miss those of real films by about 2 eV either way. Silica's is 9.9 eV against a measured 8.9 (Afanas'ev and Stesmans, 2000)."], "against_photoemission": "This very pair wasn't compared. In the check's SiO₂ on 3C-SiC, the insulator's conduction edge over the channel's valence edge is within 0.1 eV of one group's measured value, and the barrier for holes is 1.09 eV above what follows from that group's gap of the insulator. This design may miss by another amount.", "this_stack": {"electron_barrier_ev": 3.566, "hole_barrier_ev": 1.822, "r2scan_gap_at_one_k_point_ev": 2.516}, "mean_of_all_stacks": {"electron_barrier_ev": 3.147, "hole_barrier_ev": 2.241, "percent_with_a_gap": 100.0}, "partly_crystallised": false, "strongest_bragg_peak_of_the_cations": 0.394, "mean_atom_of_the_channel_faces": {"bonds_to_insulator_anions": 2.0, "bonds_to_insulator_cations": 0.0, "bonds_along_the_face": 0.0, "share_with_under_four_bonds": 0.0}, "largest_force_left_ev_angstrom": 0.124, "quench_ps": 14.1, "structure_from_learned_potential": {"lattice_angstrom": [[8.708, 4.354, 0.0], [-4.354, 8.708, 0.0], [0.0, 0.0, 31.143]], "sites_fractional": [["Si", 0.9989, 0.0015, 0.419], ["Si", 0.2882, 0.0947, 0.4182], ["Si", 0.2122, 0.4055, 0.4158], ["Si", 0.4971, 0.4978, 0.4168], ["Si", 0.4325, 0.801, 0.4208], ["Si", 0.7118, 0.9055, 0.4169], ["Si", 0.5731, 0.1898, 0.4199], ["Si", 0.9184, 0.3232, 0.4271], ["Si", 0.7771, 0.5941, 0.4144], ["Si", 0.0687, 0.6952, 0.4245], ["C", 0.248, 0.2489, 0.3835], ["C", 0.3503, 0.9433, 0.3864], ["C", 0.4534, 0.6505, 0.3833], ["C", 0.5456, 0.3453, 0.3843], ["C", 0.6472, 0.0519, 0.3841], ["C", 0.748, 0.7513, 0.3824], ["C", 0.8472, 0.4456, 0.3847], ["C", 0.9468, 0.1591, 0.389], ["C", 0.0471, 0.8475, 0.3864], ["C", 0.1489, 0.5576, 0.386], ["Si", 0.0965, 0.2016, 0.35], ["Si", 0.1998, 0.8952, 0.3508], ["Si", 0.2992, 0.6044, 0.3499], ["Si", 0.3982, 0.2985, 0.3485], ["Si", 0.4988, 0.9985, 0.3493], ["Si", 0.5996, 0.7003, 0.3478], ["Si", 0.6983, 0.3947, 0.3497], ["Si", 0.7987, 0.1053, 0.351], ["Si", 0.9001, 0.7995, 0.349], ["Si", 0.9991, 0.5003, 0.3497], ["C", 0.15, 0.05, 0.3146], ["C", 0.45, 0.15, 0.3146], ["C", 0.35, 0.45, 0.3146], ["C", 0.65, 0.55, 0.3146], ["C", 0.55, 0.85, 0.3146], ["C", 0.85, 0.95, 0.3146], ["C", 0.75, 0.25, 0.3146], ["C", 0.05, 0.35, 0.3146], ["C", 0.95, 0.65, 0.3146], ["C", 0.25, 0.75, 0.3146], ["Si", 0.0, 0.0, 0.2796], ["Si", 0.3, 0.1, 0.2796], ["Si", 0.2, 0.4, 0.2796], ["Si", 0.5, 0.5, 0.2796], ["Si", 0.4, 0.8, 0.2796], ["Si", 0.7, 0.9, 0.2796], ["Si", 0.6, 0.2, 0.2796], ["Si", 0.9, 0.3, 0.2796], ["Si", 0.8, 0.6, 0.2796], ["Si", 0.1, 0.7, 0.2796], ["C", 0.25, 0.25, 0.2447], ["C", 0.35, 0.95, 0.2447], ["C", 0.45, 0.65, 0.2447], ["C", 0.55, 0.35, 0.2447], ["C", 0.65, 0.05, 0.2447], ["C", 0.75, 0.75, 0.2447], ["C", 0.85, 0.45, 0.2447], ["C", 0.95, 0.15, 0.2447], ["C", 0.05, 0.85, 0.2447], ["C", 0.15, 0.55, 0.2447], ["Si", 0.1, 0.2, 0.2097], ["Si", 0.2, 0.9, 0.2097], ["Si", 0.3, 0.6, 0.2097], ["Si", 0.4, 0.3, 0.2097], ["Si", 0.5, 1.0, 0.2097], ["Si", 0.6, 0.7, 0.2097], ["Si", 0.7, 0.4, 0.2097], ["Si", 0.8, 0.1, 0.2097], ["Si", 0.9, 0.8, 0.2097], ["Si", 1.0, 0.5, 0.2097], ["C", 0.15, 0.05, 0.1748], ["C", 0.45, 0.15, 0.1748], ["C", 0.35, 0.45, 0.1748], ["C", 0.65, 0.55, 0.1748], ["C", 0.55, 0.85, 0.1748], ["C", 0.85, 0.95, 0.1748], ["C", 0.75, 0.25, 0.1748], ["C", 0.05, 0.35, 0.1748], ["C", 0.95, 0.65, 0.1748], ["C", 0.25, 0.75, 0.1748], ["Si", 0.0, 0.0, 0.1398], ["Si", 0.3, 0.1, 0.1398], ["Si", 0.2, 0.4, 0.1398], ["Si", 0.5, 0.5, 0.1398], ["Si", 0.4, 0.8, 0.1398], ["Si", 0.7, 0.9, 0.1398], ["Si", 0.6, 0.2, 0.1398], ["Si", 0.9, 0.3, 0.1398], ["Si", 0.8, 0.6, 0.1398], ["Si", 0.1, 0.7, 0.1398], ["C", 0.25, 0.25, 0.1049], ["C", 0.35, 0.95, 0.1049], ["C", 0.45, 0.65, 0.1049], ["C", 0.55, 0.35, 0.1049], ["C", 0.65, 0.05, 0.1049], ["C", 0.75, 0.75, 0.1049], ["C", 0.85, 0.45, 0.1049], ["C", 0.95, 0.15, 0.1049], ["C", 0.05, 0.85, 0.1049], ["C", 0.15, 0.55, 0.1049], ["Si", 0.0998, 0.2001, 0.0714], ["Si", 0.2011, 0.9007, 0.07], ["Si", 0.3031, 0.603, 0.0692], ["Si", 0.3983, 0.3029, 0.0718], ["Si", 0.5005, 0.0018, 0.0705], ["Si", 0.6003, 0.7013, 0.0669], ["Si", 0.7001, 0.4003, 0.0701], ["Si", 0.8013, 0.097, 0.0714], ["Si", 0.8963, 0.7968, 0.0686], ["Si", 0.9984, 0.4991, 0.0696], ["C", 0.1487, 0.0525, 0.0365], ["C", 0.4466, 0.1549, 0.038], ["C", 0.3493, 0.4493, 0.0359], ["C", 0.6471, 0.5465, 0.0304], ["C", 0.5548, 0.8584, 0.0317], ["C", 0.8497, 0.9497, 0.0346], ["C", 0.7528, 0.2463, 0.0377], ["C", 0.0511, 0.3471, 0.0362], ["C", 0.9431, 0.6456, 0.0315], ["C", 0.2567, 0.7541, 0.0323], ["Si", 0.0037, 0.9947, 0.002], ["Si", 0.2939, 0.1189, 0.0038], ["Si", 0.1974, 0.4049, 0.0021], ["Si", 0.4956, 0.4735, 0.9982], ["Si", 0.3982, 0.8396, 0.997], ["Si", 0.7022, 0.9301, 0.9962], ["Si", 0.5989, 0.2022, 0.006], ["Si", 0.9058, 0.2812, 0.0034], ["Si", 0.8029, 0.5631, 0.9938], ["Si", 0.1009, 0.699, 0.0013], ["O", 0.8833, 0.8603, 0.6207], ["O", 0.5827, 0.3323, 0.5245], ["Si", 0.6767, 0.9414, 0.6926], ["Si", 0.3613, 0.705, 0.5124], ["O", 0.203, 0.4362, 0.6644], ["Si", 0.0326, 0.5462, 0.8066], ["O", 0.247, 0.2601, 0.9773], ["O", 0.015, 0.415, 0.8404], ["O", 0.4537, 0.3406, 0.6831], ["O", 0.1416, 0.5508, 0.7698], ["O", 0.6462, 0.8921, 0.5651], ["O", 0.9507, 0.1699, 0.597], ["O", 0.8198, 0.7264, 0.5294], ["O", 0.9126, 0.632, 0.4422], ["Y", 0.8363, 0.7935, 0.7937], ["O", 0.976, 0.9329, 0.8953], ["O", 0.8549, 0.9479, 0.4436], ["O", 0.6814, 0.2164, 0.4562], ["O", 0.7702, 0.492, 0.8733], ["O", 0.8611, 0.4149, 0.9753], ["Y", 0.1705, 0.6966, 0.7156], ["Si", 0.422, 0.6541, 0.9211], ["O", 0.0476, 0.847, 0.7578], ["Si", 0.7338, 0.2735, 0.506], ["Si", 0.7134, 0.6281, 0.8969], ["O", 0.2581, 0.17, 0.6535], ["O", 0.7839, 0.2621, 0.8255], ["O", 0.2787, 0.5685, 0.5257], ["Si", 0.556, 0.7033, 0.7348], ["O", 0.2837, 0.6835, 0.8968], ["Y", 0.8643, 0.186, 0.7432], ["O", 0.5505, 0.6309, 0.8891], ["O", 0.5756, 0.8597, 0.4436], ["O", 0.8595, 0.5237, 0.7928], ["O", 0.3962, 0.9731, 0.5985], ["Y", 0.3611, 0.9822, 0.6775], ["Y", 0.455, 0.9604, 0.7853], ["O", 0.5584, 0.3329, 0.9771], ["O", 0.5638, 0.5402, 0.7318], ["O", 0.2932, 0.1269, 0.5359], ["Y", 0.8893, 0.9632, 0.5547], ["O", 0.7813, 0.0073, 0.7986], ["Si", 0.9607, 0.3229, 0.5782], ["Si", 0.8464, 0.4132, 0.8347], ["O", 0.5914, 0.9287, 0.6473], ["O", 0.4209, 0.5295, 0.9555], ["Si", 0.816, 0.9169, 0.9019], ["O", 0.8552, 0.3673, 0.4754], ["Si", 0.0332, 0.4241, 0.6683], ["O", 0.819, 0.3751, 0.5537], ["O", 0.8024, 0.1303, 0.5214], ["O", 0.1736, 0.87, 0.6709], ["Y", 0.1443, 0.8244, 0.8698], ["Y", 0.0256, 0.0198, 0.6465], ["Si", 0.5994, 0.4043, 0.7022], ["O", 0.6375, 0.0721, 0.9769], ["Y", 0.326, 0.343, 0.5342], ["O", 0.085, 0.3723, 0.5467], ["Si", 0.6646, 0.7244, 0.5505], ["O", 0.6702, 0.621, 0.5913], ["O", 0.0558, 0.8483, 0.9773], ["O", 0.0784, 0.3683, 0.4457], ["O", 0.5266, 0.6871, 0.5239], ["O", 0.6389, 0.5481, 0.4419], ["O", 0.1109, 0.7117, 0.4736], ["O", 0.5591, 0.0031, 0.7234], ["O", 0.3555, 0.4435, 0.4434], ["O", 0.9843, 0.2876, 0.6923], ["Si", 0.271, 0.9836, 0.5598], ["O", 0.1446, 0.0482, 0.444], ["O", 0.2772, 0.0123, 0.7427], ["O", 0.7535, 0.6247, 0.9476], ["O", 0.5466, 0.1112, 0.8251], ["O", 0.2329, 0.9329, 0.8165], ["O", 0.6149, 0.1481, 0.5998], ["O", 0.9532, 0.1391, 0.9771], ["O", 0.4055, 0.7589, 0.7208], ["O", 0.7698, 0.8801, 0.951], ["O", 0.1455, 0.5501, 0.9774], ["O", 0.3069, 0.8471, 0.5322], ["Si", 0.5645, 0.9947, 0.5986], ["Y", 0.8155, 0.6586, 0.6445], ["O", 0.0146, 0.693, 0.8317], ["O", 0.4263, 0.1452, 0.4439], ["O", 0.7698, 0.7727, 0.8744], ["O", 0.7363, 0.0485, 0.882], ["Y", 0.6223, 0.3731, 0.5955], ["Si", 0.3229, 0.323, 0.6503], ["Si", 0.1424, 0.9833, 0.7731], ["O", 0.6851, 0.4613, 0.6608], ["O", 0.3584, 0.7302, 0.4603], ["O", 0.3849, 0.363, 0.6025], ["O", 0.1175, 0.9636, 0.5789], ["Si", 0.7074, 0.1086, 0.8338], ["O", 0.6913, 0.7693, 0.704], ["O", 0.3365, 0.984, 0.9759], ["O", 0.9909, 0.5782, 0.6862], ["Y", 0.9914, 0.5556, 0.5094], ["O", 0.4626, 0.7796, 0.9532], ["O", 0.963, 0.4353, 0.6196], ["O", 0.0452, 0.1124, 0.7773], ["O", 0.8241, 0.0143, 0.6959], ["O", 0.6, 0.7676, 0.7813], ["O", 0.6802, 0.2972, 0.7307]]}, "structure_after_r2scan": {"lattice_angstrom": [[8.708, 4.354, 0.0], [-4.354, 8.708, 0.0], [0.0, 0.0, 31.143]], "sites_fractional": [["Si", 0.9999, 0.0005, 0.4184], ["Si", 0.2884, 0.0943, 0.4176], ["Si", 0.212, 0.4045, 0.416], ["Si", 0.497, 0.4982, 0.4168], ["Si", 0.4335, 0.802, 0.4218], ["Si", 0.7135, 0.9066, 0.4157], ["Si", 0.5731, 0.1853, 0.4189], ["Si", 0.9209, 0.3217, 0.4252], ["Si", 0.7785, 0.5956, 0.4144], ["Si", 0.0729, 0.687, 0.425], ["C", 0.2483, 0.2486, 0.3833], ["C", 0.3502, 0.9424, 0.3865], ["C", 0.452, 0.6513, 0.3839], ["C", 0.5476, 0.3445, 0.3849], ["C", 0.6481, 0.0516, 0.3827], ["C", 0.7485, 0.7511, 0.382], ["C", 0.8482, 0.4466, 0.3845], ["C", 0.9474, 0.1586, 0.3883], ["C", 0.0491, 0.8444, 0.387], ["C", 0.1487, 0.5547, 0.3852], ["Si", 0.0972, 0.2017, 0.3498], ["Si", 0.2001, 0.8943, 0.3511], ["Si", 0.2991, 0.6042, 0.35], ["Si", 0.3989, 0.2983, 0.3489], ["Si", 0.4987, 0.9977, 0.3493], ["Si", 0.599, 0.7005, 0.3482], ["Si", 0.699, 0.3951, 0.3498], ["Si", 0.7992, 0.1051, 0.3504], ["Si", 0.9012, 0.7986, 0.3493], ["Si", 0.9996, 0.5003, 0.3495], ["C", 0.15, 0.05, 0.3146], ["C", 0.45, 0.15, 0.3146], ["C", 0.35, 0.45, 0.3146], ["C", 0.65, 0.55, 0.3146], ["C", 0.55, 0.85, 0.3146], ["C", 0.85, 0.95, 0.3146], ["C", 0.75, 0.25, 0.3146], ["C", 0.05, 0.35, 0.3146], ["C", 0.95, 0.65, 0.3146], ["C", 0.25, 0.75, 0.3146], ["Si", 0.0, 0.0, 0.2796], ["Si", 0.3, 0.1, 0.2796], ["Si", 0.2, 0.4, 0.2796], ["Si", 0.5, 0.5, 0.2796], ["Si", 0.4, 0.8, 0.2796], ["Si", 0.7, 0.9, 0.2796], ["Si", 0.6, 0.2, 0.2796], ["Si", 0.9, 0.3, 0.2796], ["Si", 0.8, 0.6, 0.2796], ["Si", 0.1, 0.7, 0.2796], ["C", 0.25, 0.25, 0.2447], ["C", 0.35, 0.95, 0.2447], ["C", 0.45, 0.65, 0.2447], ["C", 0.55, 0.35, 0.2447], ["C", 0.65, 0.05, 0.2447], ["C", 0.75, 0.75, 0.2447], ["C", 0.85, 0.45, 0.2447], ["C", 0.95, 0.15, 0.2447], ["C", 0.05, 0.85, 0.2447], ["C", 0.15, 0.55, 0.2447], ["Si", 0.1, 0.2, 0.2097], ["Si", 0.2, 0.9, 0.2097], ["Si", 0.3, 0.6, 0.2097], ["Si", 0.4, 0.3, 0.2097], ["Si", 0.5, 1.0, 0.2097], ["Si", 0.6, 0.7, 0.2097], ["Si", 0.7, 0.4, 0.2097], ["Si", 0.8, 0.1, 0.2097], ["Si", 0.9, 0.8, 0.2097], ["Si", 1.0, 0.5, 0.2097], ["C", 0.15, 0.05, 0.1748], ["C", 0.45, 0.15, 0.1748], ["C", 0.35, 0.45, 0.1748], ["C", 0.65, 0.55, 0.1748], ["C", 0.55, 0.85, 0.1748], ["C", 0.85, 0.95, 0.1748], ["C", 0.75, 0.25, 0.1748], ["C", 0.05, 0.35, 0.1748], ["C", 0.95, 0.65, 0.1748], ["C", 0.25, 0.75, 0.1748], ["Si", 0.0, 0.0, 0.1398], ["Si", 0.3, 0.1, 0.1398], ["Si", 0.2, 0.4, 0.1398], ["Si", 0.5, 0.5, 0.1398], ["Si", 0.4, 0.8, 0.1398], ["Si", 0.7, 0.9, 0.1398], ["Si", 0.6, 0.2, 0.1398], ["Si", 0.9, 0.3, 0.1398], ["Si", 0.8, 0.6, 0.1398], ["Si", 0.1, 0.7, 0.1398], ["C", 0.25, 0.25, 0.1049], ["C", 0.35, 0.95, 0.1049], ["C", 0.45, 0.65, 0.1049], ["C", 0.55, 0.35, 0.1049], ["C", 0.65, 0.05, 0.1049], ["C", 0.75, 0.75, 0.1049], ["C", 0.85, 0.45, 0.1049], ["C", 0.95, 0.15, 0.1049], ["C", 0.05, 0.85, 0.1049], ["C", 0.15, 0.55, 0.1049], ["Si", 0.0999, 0.2003, 0.0712], ["Si", 0.2014, 0.9009, 0.0697], ["Si", 0.3035, 0.6027, 0.069], ["Si", 0.3985, 0.3027, 0.0716], ["Si", 0.5008, 0.0015, 0.0702], ["Si", 0.6006, 0.701, 0.0669], ["Si", 0.7004, 0.4, 0.0698], ["Si", 0.8013, 0.0974, 0.0713], ["Si", 0.8968, 0.7971, 0.0687], ["Si", 0.9986, 0.4991, 0.0695], ["C", 0.149, 0.0529, 0.0365], ["C", 0.4467, 0.1545, 0.0379], ["C", 0.3503, 0.4496, 0.0357], ["C", 0.6484, 0.5468, 0.0306], ["C", 0.5556, 0.8575, 0.0315], ["C", 0.8503, 0.95, 0.035], ["C", 0.7528, 0.2461, 0.0377], ["C", 0.0512, 0.3474, 0.0362], ["C", 0.9442, 0.6459, 0.0319], ["C", 0.2578, 0.7543, 0.0324], ["Si", 0.0036, 0.9954, 0.0021], ["Si", 0.2941, 0.1189, 0.0036], ["Si", 0.1982, 0.4046, 0.0021], ["Si", 0.498, 0.4734, 0.9984], ["Si", 0.399, 0.8395, 0.9968], ["Si", 0.7042, 0.9307, 0.9964], ["Si", 0.599, 0.2015, 0.0059], ["Si", 0.9055, 0.2823, 0.0033], ["Si", 0.8051, 0.5649, 0.9945], ["Si", 0.1018, 0.6989, 0.0016], ["O", 0.9271, 0.8734, 0.6254], ["O", 0.6168, 0.3339, 0.5267], ["Si", 0.7211, 0.9526, 0.6969], ["Si", 0.4133, 0.7165, 0.5162], ["O", 0.2555, 0.4425, 0.6737], ["Si", 0.0692, 0.5624, 0.8135], ["O", 0.247, 0.2599, 0.9774], ["O", 0.0445, 0.4321, 0.8471], ["O", 0.5073, 0.3414, 0.6853], ["O", 0.181, 0.5683, 0.7774], ["O", 0.692, 0.9131, 0.5699], ["O", 0.9918, 0.185, 0.5991], ["O", 0.8626, 0.7414, 0.5349], ["O", 0.9117, 0.6358, 0.443], ["Y", 0.8755, 0.8064, 0.7972], ["O", 0.9926, 0.9392, 0.8973], ["O", 0.8558, 0.9489, 0.4423], ["O", 0.6787, 0.1894, 0.4574], ["O", 0.7891, 0.504, 0.8742], ["O", 0.8609, 0.4163, 0.9756], ["Y", 0.2124, 0.7066, 0.7215], ["Si", 0.4313, 0.6535, 0.9203], ["O", 0.0869, 0.8601, 0.7624], ["Si", 0.7404, 0.2547, 0.502], ["Si", 0.727, 0.6378, 0.8976], ["O", 0.3015, 0.1768, 0.659], ["O", 0.8203, 0.2748, 0.828], ["O", 0.3618, 0.5705, 0.5317], ["Si", 0.6003, 0.7112, 0.7369], ["O", 0.2939, 0.6762, 0.8949], ["Y", 0.9105, 0.1958, 0.7482], ["O", 0.564, 0.6382, 0.8894], ["O", 0.5777, 0.8647, 0.442], ["O", 0.8986, 0.5384, 0.7963], ["O", 0.4405, 0.9864, 0.6027], ["Y", 0.4043, 0.9878, 0.6824], ["Y", 0.4952, 0.9648, 0.7893], ["O", 0.559, 0.3322, 0.9774], ["O", 0.6077, 0.5488, 0.7323], ["O", 0.3345, 0.1294, 0.5382], ["Y", 0.9339, 0.9808, 0.561], ["O", 0.8202, 0.0204, 0.8024], ["Si", 0.004, 0.3417, 0.5828], ["Si", 0.8777, 0.428, 0.8377], ["O", 0.6356, 0.9478, 0.6516], ["O", 0.4292, 0.5313, 0.9551], ["Si", 0.8323, 0.9248, 0.9036], ["O", 0.8504, 0.359, 0.4734], ["Si", 0.0854, 0.4309, 0.6746], ["O", 0.866, 0.4139, 0.5628], ["O", 0.8331, 0.1388, 0.5234], ["O", 0.2135, 0.8808, 0.6764], ["Y", 0.1744, 0.845, 0.8754], ["Y", 0.0711, 0.0356, 0.6521], ["Si", 0.6497, 0.4127, 0.7039], ["O", 0.6368, 0.0711, 0.9771], ["Y", 0.353, 0.3504, 0.5393], ["O", 0.1195, 0.3841, 0.5465], ["Si", 0.7069, 0.7469, 0.555], ["O", 0.702, 0.6441, 0.5958], ["O", 0.0572, 0.8483, 0.978], ["O", 0.0767, 0.3662, 0.445], ["O", 0.582, 0.7215, 0.5221], ["O", 0.64, 0.5478, 0.4413], ["O", 0.1273, 0.6785, 0.4731], ["O", 0.6027, 0.0104, 0.7281], ["O", 0.355, 0.4453, 0.4428], ["O", 0.0328, 0.2911, 0.6962], ["Si", 0.3144, 0.9906, 0.5645], ["O", 0.1449, 0.0479, 0.4434], ["O", 0.3189, 0.0181, 0.7474], ["O", 0.7614, 0.6324, 0.9486], ["O", 0.5812, 0.1261, 0.8252], ["O", 0.2727, 0.9412, 0.8215], ["O", 0.6586, 0.1665, 0.6036], ["O", 0.9532, 0.1401, 0.9775], ["O", 0.4489, 0.7675, 0.7238], ["O", 0.7791, 0.8866, 0.9516], ["O", 0.1475, 0.5506, 0.9779], ["O", 0.3466, 0.8493, 0.5389], ["Si", 0.608, 0.0134, 0.6034], ["Y", 0.8633, 0.6667, 0.6472], ["O", 0.0453, 0.7103, 0.8375], ["O", 0.4259, 0.1453, 0.4429], ["O", 0.7853, 0.7823, 0.8757], ["O", 0.7587, 0.0609, 0.8845], ["Y", 0.66, 0.3905, 0.5969], ["Si", 0.3693, 0.3287, 0.6556], ["Si", 0.1842, 0.9933, 0.7781], ["O", 0.734, 0.4702, 0.6621], ["O", 0.3753, 0.7388, 0.4652], ["O", 0.4198, 0.369, 0.6068], ["O", 0.1616, 0.976, 0.5848], ["Si", 0.7404, 0.1229, 0.836], ["O", 0.7335, 0.7793, 0.7061], ["O", 0.3359, 0.9839, 0.9757], ["O", 0.0363, 0.5834, 0.692], ["Y", 0.9823, 0.5476, 0.5101], ["O", 0.4614, 0.7824, 0.9522], ["O", 0.0301, 0.4446, 0.6247], ["O", 0.0907, 0.1247, 0.7828], ["O", 0.8689, 0.0243, 0.701], ["O", 0.6438, 0.7729, 0.7837], ["O", 0.7317, 0.3099, 0.7334]]}, "definitions": "The barrier for holes is the channel's valence edge less the insulator's, and that for electrons is the insulator's conduction edge less the channel's. By our own rule, the glass's valence edge passes over one filled level for every 20 anions, which in oxides usually puts it 0.2 to 0.7 eV under the highest, and with nitrogen can put it further. Its conduction edge passes over up to as many empty levels that are spread over fewer than ten atoms.", "run_times": ["r²SCAN and HSE06 on the channel's crystal in our DFT code (8 atoms): 9 s on 16 vCPUs (AMD EPYC).", "melt, quench and vibrations of the glass with PET-MAD, 6 runs (112 atoms): 1,840 to 2,457 s each on 4 vCPUs (AMD EPYC).", "r²SCAN relaxation of the glass in our DFT code, 6 runs (112 atoms): 93 to 392 s each on 16 vCPUs (AMD EPYC, Intel Xeon).", "levels of the glass in our DFT code, once with HSE06 and twice with dielectric-dependent PBE0, 6 runs (112 atoms): 180 to 493 s each on 16 vCPUs (AMD EPYC, Intel Xeon).", "melt and quench of the insulator on the channel with PET-MAD, 10 runs (234 atoms): 1,128 to 1,567 s each on 16 vCPUs (AMD EPYC).", "r²SCAN relaxation of the stack in our DFT code, 10 runs (234 atoms): 71 to 448 s each on 16 vCPUs (AMD EPYC, Intel Xeon)."]}